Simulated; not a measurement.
{"formula": "C2H3O7PU", "space_group": "P2_1/c", "property": "relaxed structure and formation energy", "method": {"name": "r²SCAN+rVV10", "program": "dft", "known_error": "On molecular and organic crystals with hydrogen in our tests, none with a Hubbard U, it put 14 formation energies 0.1 eV per atom below their measured enthalpies, and made volumes 5% too small, on average. Its competing phases and elements may have used any of our builds. Put on one zero, their energies agreed within 0.13 meV per atom in nine of ten, but about one magnetic run in fifty ended in another state."}, "notes": ["The values with spin–orbit coupling rest on a further run, with no atom moved. All the others leave it out. With Pa to Cm we haven't tested the coupling's effect on the formation energy against measurement, and it can differ much between functionals and between programs.", "The hull is built from a list of measured and predicted phases of these elements, in the same method. Most of those were relaxed by a learned potential and then loosely by DFT, which in a few left the potential's cell as it was.", "In our tests the cohesive energies of Th to Cm missed by up to 1 eV per atom.", "The formation energy leaves out zero-point energy, which matters with so much hydrogen.", "An organic compound can lie far above the hull and still keep, since its bonds change only over high barriers.", "The groups are judged by their atoms' distances, and leave out bonds to metals.", "A label such as H1 counts that element's sites, in the structure's order.", "Our list of phases has no other structure of this formula, so none was compared.", "Uranium has no stable isotope, so this crystal is radioactive.", "Where empty 5f levels set the gap, that in r²SCAN+rVV10 can be far narrower than a hybrid functional's, and we haven't tested it against measurement.", "With spin–orbit coupling a gap in r²SCAN+rVV10 is usually too narrow, so it needn't be nearer the real one than the gap without."], "caution": "Some of these results are doubtful; see the notes after them.", "structure": {"cell": {"a": 6.679, "b": 7.118, "c": 13.97, "beta": 103.78}, "sites": [["U", "4e", 0.1452, 0.1681, 0.2375], ["H", "4e", 0.1077, 0.6228, 0.0441], ["H", "4e", 0.3433, 0.4967, 0.0683], ["H", "4e", 0.5007, 0.6293, 0.4422], ["C", "4e", 0.2717, 0.6294, 0.0812], ["C", "4e", 0.3658, 0.7084, 0.539], ["P", "4e", 0.2924, 0.6674, 0.2105], ["O", "4e", 0.0535, 0.2036, 0.1092], ["O", "4e", 0.1552, 0.6651, 0.7247], ["O", "4e", 0.1877, 0.5017, 0.2508], ["O", "4e", 0.2258, 0.1392, 0.3668], ["O", "4e", 0.379, 0.5533, 0.5787], ["O", "4e", 0.4301, 0.7547, 0.9599], ["O", "4e", 0.4846, 0.1957, 0.2362]], "relaxed_in": "r²SCAN+rVV10", "before_relaxation": {"source": "a measured one from the Crystallography Open Database", "space_group": "P2_1/c", "cell": {"a": 6.693, "b": 7.135, "c": 14.307, "beta": 103.01}, "sites": [["U", "4e", 0.1444, 0.1709, 0.2393], ["H", "4e", 0.1284, 0.6188, 0.0533], ["H", "4e", 0.3407, 0.5148, 0.0759], ["H", "4e", 0.495, 0.684, 0.458], ["C", "4e", 0.272, 0.6308, 0.0852], ["C", "4e", 0.3671, 0.7075, 0.5411], ["P", "4e", 0.294, 0.6694, 0.2115], ["O", "4e", 0.0595, 0.2021, 0.1148], ["O", "4e", 0.1602, 0.6612, 0.7265], ["O", "4e", 0.185, 0.5057, 0.2492], ["O", "4e", 0.219, 0.1451, 0.3647], ["O", "4e", 0.3847, 0.5547, 0.5785], ["O", "4e", 0.425, 0.7492, 0.9629], ["O", "4e", 0.4852, 0.1922, 0.2372]]}}, "values": {"formation_energy_eV_per_atom": -1.796, "energy_above_hull_meV_per_atom": 128, "cohesive_energy_eV_per_atom": 5.51, "band_gap_eV": 2.44, "gap_is_direct": false, "least_direct_gap_eV": 2.46, "density_g_per_cm3": 4.2, "volume_Å3_per_atom": 11.52, "magnetic_order": "none", "formation_energy_with_spin_orbit_eV_per_atom": -1.801, "band_gap_with_spin_orbit_eV": 2.26, "least_direct_gap_with_spin_orbit_eV": 2.27, "covalent_groups_of_non_metals_per_formula_unit": {"C2H3O5P": 1}, "dimensions_of_bonding": 2, "is_polar": false, "nearest_neighbours_Å": {"H–O": 1.01, "H–C": 1.09, "C–O": 1.23, "P–O": 1.51, "U–O": 1.77}, "neighbours": {"U": "7 O (2 at 1.77 and 5 at 2.28 to 2.56 Å, the nearest two 177° apart) [1 more O at 3.39 Å]", "H1 and H2": "1 C at 1.09 to 1.10 Å", "H3": "1 O at 1.01 Å, facing 1 O at 1.59 Å (O–H···O 176°)", "C1": "2 H at 1.09 and 1.10 Å (108° apart), 1 C at 1.50 Å and 1 P at 1.80 Å (C–C–P 110°)", "C2": "2 O at 1.23 and 1.30 Å (124° apart) and 1 C at 1.50 Å", "P": "3 O (1 at 1.51, 1 at 1.54 and 1 at 1.55 Å) and 1 C at 1.80 Å", "O1 and O4": "1 U at 1.77 Å", "O2 and O3": "1 P at 1.54 to 1.55 Å and 2 U at 2.38 to 2.56 Å", "O5": "1 C at 1.23 Å", "O6": "1 H at 1.01 Å and 1 C at 1.30 Å", "O7": "1 P at 1.51 Å and 1 U at 2.28 Å"}, "lowest_mixture_of_other_formulas": [{"formula": "UO(PO4)", "space_group": "C2/c", "share_of_atoms": 0.5, "formation_energy_eV_per_atom": -3.014, "structure_is_by_analogy": true}, {"formula": "H2O", "space_group": "R-3", "share_of_atoms": 0.321, "formation_energy_eV_per_atom": -1.067, "structure_is_from": "the Materials Project"}, {"formula": "C", "share_of_atoms": 0.125}, {"formula": "CO2", "space_group": "Pa-3", "share_of_atoms": 0.054, "formation_energy_eV_per_atom": -1.384, "structure_is_from": "the Materials Project"}], "energy_above_that_mixture_meV_per_atom": 128}, "measured": ["The calculation began from the structure of COD 4305700 (doi:10.1021/ic800683m)."], "notes_on_the_results": {"notes": ["DFT reaches this structure both by itself and after a learned potential has taken the relaxation's first steps. No distortion of lower symmetry was looked for, except any that an order of spins or orbitals brings, so the crystal may be unstable against one.", "Through its 7 O, U shares edges with 2 U and 1 P, and corners with 3 P. Through its 3 O, P shares an edge with 1 U, and corners with 3 U. That count leaves out C.", "The strongest bonds, judged by their lengths, form layers, and the shortest contact between those is H–O at 1.59 Å. Between atoms other than H it is O–O at 2.60 Å.", "The formation energy is relative to α-U, H₂ molecules, graphite, black P (measured enthalpies usually start from red P or else from white P, which lies higher) and O₂ molecules.", "The relaxed crystal is itself among the listed phases, and the Materials Project or the COD lists a sample in its space group.", "No moments survive from a start with parallel spins.", "The band gap is indirect, from the zone-boundary point k = (0.5, 0.5, −0.5) to Γ. The least direct gap lies at Γ. Here k is in the reciprocal axes of the conventional cell.", "Its band edges weren't searched for again with spin–orbit coupling, so its gap with that may be too wide."]}, "run_times": {"relaxation_and_ground_state": ["The learned potential PET-OMat, first guess at the structure, which DFT may not use (56 atoms): 18 s on 4 vCPUs (AMD EPYC).", "r²SCAN+rVV10 single point, 3 runs (56 atoms): from 11 s (12 k-points) to 27 s (16 k-points, spin-polarised) on 16 vCPUs (AMD EPYC), summing to 64 s.", "r²SCAN+rVV10 relaxation, 5 runs (56 atoms): from 66 s (16 k-points, 2 steps) to 7.2 min (18 k-points, 20 steps) on 16 vCPUs (AMD EPYC), summing to 15 min.", "r²SCAN+rVV10 single point with band energies, 2 runs (56 atoms, 16 k-points): 21 s (bands at 21 k-points) and 32 s (bands at 67 k-points) on 16 vCPUs (AMD EPYC).", "r²SCAN+rVV10+SOC single point with band energies (56 atoms, 12 k-points, bands at 14 k-points): 36 s on 16 vCPUs (AMD EPYC).", "Together these used 4.6 vCPU-hours."]}}